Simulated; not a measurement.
{"formula": "Y2Zr2GaSb", "space_group": "I4mm", "property": "magnetic ground state among collinear orders", "method": {"name": "r²SCAN", "program": "dft", "known_error": "On metals with no moment on V to Ni or in an f shell in our tests, it told rightly whether a magnet has a net moment or is an antiferromagnet in 4 of 7, gave moments to 7 of 18 that have no magnetic order, and made weak magnets' moments several times too large. Its competing phases and elements may have used any of our builds. Put on one zero, their energies agreed within 0.13 meV per atom in nine of ten, but about one magnetic run in fifty ended in another state."}, "notes": ["The moments are spins alone, and a site's is that within a sphere whose radius is about 0.4 of its atom's shortest bond.", "A label such as Y1 counts that element's sites, in the structure's order.", "The values with spin–orbit coupling rest on a further run, with no atom moved and the spins started along c. All the others leave it out.", "r²SCAN can give a metal moments that are too large, or that the real one lacks, and can choose the wrong order."], "caution": "Some of these results are doubtful; see the notes after them.", "structure": {"cell": {"a": 4.281, "c": 16.306}, "sites": [["Y", "2a", 0, 0, 0], ["Y", "2a", 0, 0, 0.3536], ["Zr", "4b", 0, 0.5, 0.1676], ["Ga", "2a", 0, 0, 0.545], ["Sb", "2a", 0, 0, 0.804]], "relaxed_in": "r²SCAN", "starting_structure": "a calculated one from the Open Quantum Materials Database"}, "values": {"magnetic_order": "ferromagnetic", "kind_of_order_is_decided_in_this_method": true, "net_moment_μB_per_formula_unit": 2.75, "magnetisation_T": 0.21, "site_moments_μB": {"Y1": 0.22, "Y2": 0.25, "Zr": 0.49}, "spin_polarisation_at_fermi_level_percent": -1, "with_spin_orbit": {"sizes_of_spin_moments_μB": {"Y": 0.24, "Zr": 0.51}, "net_spin_moment_μB_per_formula_unit": 2.82}, "without_it_on_the_same_k_points": {"sizes_of_spin_moments_μB": {"Y": 0.24, "Zr": 0.51}, "net_spin_moment_μB_per_formula_unit": 2.83}, "list_of_orders": [{"order": "parallel spins", "energy_meV_per_magnetic_atom": 0}, {"order": "another order (0.1 μB on Y and 0.3 μB on Zr)", "energy_meV_per_magnetic_atom": 10.8}, {"order": "spins opposed in none of the Zr–Zr pairs at 3.03 Å and all of the Y2–Zr pairs at 3.71 Å (0.2 μB on Zr)", "energy_meV_per_magnetic_atom": 14.4}]}, "ground_state": {"method": "r²SCAN", "program": "dft", "energy_above_hull_meV_per_atom": 44}, "notes_on_the_results": {"notes": ["By their coarse meshes of k-points, the list's energies can be several meV off.", "The polarisation is averaged over about 0.1 eV, and is negative since it favours the minority spin.", "This is the lowest state found from 15 collinear starts. The list's distances and energies, per magnetic atom, are from rougher runs with fewer k-points, on the structure relaxed from parallel spins. With the two compared states relaxed and with the full k-points, the best other state lies 8.9 meV per magnetic atom higher. The list leaves out further states, from +17.3 up. The atoms that count as magnetic here are half of the Y and all of the Zr."]}}